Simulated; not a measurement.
{"formula": "Sc2CoAuC", "space_group": "P4/mmm", "property": "magnetic moments under pressure", "method": {"name": "r²SCAN, from cells of slightly less and more volume with the shape and atoms relaxed, at 0 K", "program": "dft", "known_error": "In our tests of r²SCAN on three strongly magnetic metals, the net moment's fall with pressure was within 12% of the measured one in two of them, but three times too small in YFe₂, and in 29 crystals whose d ln m/d ln V was 1 or more, another meta-GGA found no magnetic order in half, and typically differed by a factor of two in the rest."}, "notes": ["The values leave out spin–orbit coupling.", "The remaining notes are on the crystal's structure and ground state.", "r²SCAN can give a metal moments that are too large, or that the real one lacks, and can choose the wrong order."], "values": {"log_moment_slope_with_log_volume": 2.98, "hydrostatic_bulk_modulus_GPa": 133}, "structure": {"cell": {"a": 4.606, "c": 3.609}, "sites": [["Sc", "2e", 0, 0.5, 0.5], ["Co", "1a", 0, 0, 0], ["Au", "1c", 0.5, 0.5, 0], ["C", "1b", 0, 0, 0.5]], "relaxed_in": "r²SCAN", "starting_structure": "a calculated one from the Open Quantum Materials Database"}, "ground_state": {"method": "r²SCAN", "program": "dft", "energy_above_hull_meV_per_atom": 0, "magnetic_order": "antiferromagnetic"}, "notes_on_the_results": {"notes": ["With 2% less and more volume (steps of 0.02 in ln V), and the shape and atoms relaxed, in the same magnetic order, the pressure changes by +2.78 and −2.55 GPa, which is a bulk modulus of 133 GPa. Each 1% of volume changes a by 0.38% and c by 0.23%.", "The integral of the spin density's size, which is 0.28 μB per atom, changes by −6.25% when squeezed and by +5.66% when stretched, so d ln m/d ln V is 2.98."]}, "run_times": {"this_property": ["r²SCAN relaxation in a fixed cell, 5 runs (10 atoms, 576 k-points, spin-polarised, 1 step): 13 to 18 s each on 16 vCPUs (AMD EPYC), summing to 74 s."]}}